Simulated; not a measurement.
{"formula": "Sr4PbI4", "space_group": "C2/m", "property": "lattice thermal conductivity", "of": {"temperature_K": 300}, "method": {"name": "the phonons' Boltzmann equation with three-phonon, four-phonon and isotope scattering, and wave-like tunnelling between branches, on forces from r²SCAN+rVV10", "program": "The DFT code, phono3py 4.13 and FourPhonon 1.3, with our own scripts for the force constants", "known_error": "In our test of r²SCAN near 300 K on 44 crystals that are bonded in three dimensions, it lay typically 13% above single crystals' measured values and 50% above polycrystals', and one in ten was off by a factor of 2."}, "notes": ["The crystal is taken as perfectly ordered, and any mixing of its elements on one kind of site, as in a solid solution, would usually lower the conductivity, and greatly if their masses differ widely.", "The conductivity is a mean over directions, for the perfect lattice as it is at 0 K, whether or not that survives to this temperature.", "The force constants were fitted to the forces in 158 randomly displaced supercells, with Born charges found by perturbation theory with r²SCAN.", "The strongest bonds set the cubic forces' share, which says little of a loosely held atom.", "The carriers' medians are weighted by the heat that each mode carries, and that of the free path needn't be the product of the other two. These medians follow whichever modes still carry the heat, so more scattering can raise them.", "The carriers' speed along a direction is only its part that way, and the figures that name no direction are of the mean.", "Branches are counted from the lowest at each wavevector.", "The phonons' mesh has 1,050 wavevectors, and a listed mode's share of the heat is that of all its equivalent wavevectors together. The modes nearest Γ also stand for the longer waves that the mesh misses, so their shares, and those of the lowest frequencies, depend on the mesh.", "Tunnelling between branches is in the conductivity, and is left out of the shares of the heat and of the medians.", "An element's sites are numbered in the order in which the structure lists them.", "Wavevectors q are in the reciprocal axes of the conventional cell.", "The vibrations are calculated without spin–orbit coupling, which can shift them with such heavy atoms.", "The remaining notes are on the crystal's structure and ground state.", "Without spin–orbit coupling, the gap in r²SCAN+rVV10 of a compound of Pb, Bi or Po can be far wider than the real one, as it is in PbTe and Bi₂Te₃."], "values": {"conductivity_W_per_m_K": 0.98, "conductivity_by_axis_W_per_m_K": {"a": 0.61, "b": 1.3, "c": 0.89}, "principal_conductivities_W_per_m_K": [0.59, 1.1, 1.3], "isotopically_pure_conductivity_W_per_m_K": 0.98, "conductivity_in_100_nm_grains_W_per_m_K": 0.73, "conductivity_by_axis_within_one_100_nm_grain_W_per_m_K": {"a": 0.46, "b": 0.98, "c": 0.61}, "frequency_below_which_heat_is_carried_in_100_nm_grains_cm-1": {"50%": 27, "90%": 68}, "percent_of_heat_by_the_lowest_three_branches_in_100_nm_grains": 70, "lattice_thermal_diffusivity_mm2_per_s": 1.0, "isochoric_heat_capacity_MJ_per_m3_K": 0.96, "heat_carriers": {"median_free_path_nm": 24, "median_speed_km_per_s": 1.3, "median_lifetime_ps": 15, "percent_of_heat_capacity_that_carries_half_the_heat": 1.4}, "heat_carriers_along_the_best_direction": {"median_speed_km_per_s": 1.0, "median_lifetime_ps": 13, "percent_of_heat_capacity_that_carries_half_the_heat": 1.2}, "heat_carriers_along_the_worst_direction": {"median_speed_km_per_s": 1.0, "median_lifetime_ps": 19, "percent_of_heat_capacity_that_carries_half_the_heat": 0.41}, "frequency_below_which_heat_is_carried_cm-1": {"50%": 22, "90%": 55}, "percent_of_heat_by_frequency_cm-1": {"0 to 10": 16, "10 to 20": 30, "20 to 30": 21, "30 to 40": 12, "40 to 50": 8, "50 to 60": 4, "60 to 70": 2, "70 to 80": 1, "80 to 90": 1, "over 90": 5}, "percent_of_heat_by_branch": {"1": 38, "2": 23, "3": 17, "4": 3, "5": 3, "6": 2, "7 to 27": 14}, "modes_that_carry_the_most_heat": [{"branch": 1, "at": "q = (1/5, 0, −1/7)", "equivalent_wavevectors": 2, "frequency_cm-1": 5, "speed_km_per_s": 2.1, "lifetime_ps": 200, "percent_of_heat": 3.7}, {"branch": 1, "at": "q = (1/5, 1/15, −1/7)", "equivalent_wavevectors": 4, "frequency_cm-1": 8, "speed_km_per_s": 1.6, "lifetime_ps": 130, "percent_of_heat": 2.5}, {"branch": 1, "at": "q = (0, 1/15, 0)", "equivalent_wavevectors": 2, "frequency_cm-1": 6, "speed_km_per_s": 1.4, "lifetime_ps": 260, "percent_of_heat": 2.2}, {"branch": 2, "at": "q = (1/5, 1/15, −1/7)", "equivalent_wavevectors": 4, "frequency_cm-1": 9, "speed_km_per_s": 1.3, "lifetime_ps": 140, "percent_of_heat": 1.6}, {"branch": 2, "at": "q = (1/5, 0, 0)", "equivalent_wavevectors": 2, "frequency_cm-1": 8, "speed_km_per_s": 2.0, "lifetime_ps": 86, "percent_of_heat": 1.5}, {"branch": 3, "at": "q = (0, 1/15, 0)", "equivalent_wavevectors": 2, "frequency_cm-1": 13, "speed_km_per_s": 2.7, "lifetime_ps": 46, "percent_of_heat": 1.5}, {"branch": 3, "at": "q = (1/5, 0, 0)", "equivalent_wavevectors": 2, "frequency_cm-1": 11, "speed_km_per_s": 3.0, "lifetime_ps": 36, "percent_of_heat": 1.4}, {"branch": 3, "at": "q = (0, 1/15, 1/7)", "equivalent_wavevectors": 4, "frequency_cm-1": 17, "speed_km_per_s": 2.5, "lifetime_ps": 28, "percent_of_heat": 1.2}], "heat_capacity_weighted_anharmonic_linewidth_percent_of_frequency": 3.1, "cubic_forces_at_classical_thermal_displacements_percent_of_harmonic": 25, "four_phonon_percent_of_heat_carrying_phonons_scattering": 11, "tunnelling_percent_of_conductivity": 9}, "structure": {"cell": {"a": 15.756, "b": 4.828, "c": 11.442, "beta": 118.85}, "sites": [["Sr", "4i", 0.1857, 0, 0.2859], ["Sr", "4i", 0.4123, 0, 0.0965], ["Pb", "2a", 0, 0, 0], ["I", "4i", 0.195, 0, 0.7928], ["I", "4i", 0.3905, 0, 0.5816]], "relaxed_in": "r²SCAN+rVV10", "starting_structure": "a guess, made by putting other elements into another crystal's structure, and relaxing or resizing it with learned potentials"}, "ground_state": {"method": "r²SCAN+rVV10", "program": "dft", "energy_above_hull_meV_per_atom": 0, "magnetic_order": "none"}, "notes_on_the_results": {"notes": ["The direction of the lowest principal value lies 12° from a.", "The conductivity would be 13% higher without four-phonon scattering, and unchanged in the relaxation-time approximation.", "Our own correction for the longest sound waves, which phono3py's mesh samples poorly, gives 10% of the conductivity.", "The grains' walls are taken to scatter every phonon. The conductivity in grains includes 0.09 W/(m K) of tunnelling, which was calculated again with the walls' scattering added to the modes' widths. The values by axis within one grain include tunnelling.", "Tunnelling isn't calculated again for the mean values without four-phonon scattering and with one isotope of each element, but is held at 0.09 W/(m K).", "By the fitted force constants, the lowest optical mode at Γ is 38 cm⁻¹, moving the atoms mostly along b, with 71% of its kinetic energy on I (52% on I2 and 19% on I1) and 29% on Sr (28% on Sr1); and the lowest mode of the waves that double the cell, at q = (1, 0, 1/2), is 14 cm⁻¹, with 42% of its kinetic energy on I (25% on I2 and 17% on I1), 34% on Sr (19% on Sr1 and 15% on Sr2) and 24% on Pb. Under 40 cm⁻¹ the fit can be off by tens of cm⁻¹, and can hide a weak instability. A mode can be low because its atoms are heavy, so these shares needn't show which atom is held most loosely.", "A separate calculation of its harmonic spectrum, by frozen waves, found no imaginary mode at its own wavevectors."]}, "run_times": {"this_property": ["Drawing of randomly displaced supercells: 1 s on 4 vCPUs (Intel Xeon).", "r²SCAN+rVV10 single point, 162 runs: from 11 s (27 atoms, 15 k-points) to 2.4 min (27 atoms, 4×4×4 k-mesh) on 16 vCPUs, summing to 1.9 h.", "r²SCAN DFPT permittivity and Born charges with their ground state (9 atoms, 108 k-points, further k-points of its own for the field's response): 2.0 min on 16 vCPUs (Intel Xeon).", "phono3py and FourPhonon, phonon Boltzmann transport with three-phonon scattering and randomly sampled four-phonon processes, after a fit of force constants to given forces (9 atoms, 1,050 three-phonon q-points): 5.2 min on 16 vCPUs (AMD EPYC).", "Together these used 32 vCPU-hours."]}}